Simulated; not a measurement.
{"formula": "KPt2Se3", "space_group": "R-3m", "property": "large polarons", "method": {"name": "r²SCAN+rVV10, by Fröhlich's model and Feynman's solution of it, from the band masses, the Born charges and the vibrations at Γ, with the response to a field in r²SCAN", "program": "dft", "known_error": "In our tests on six simple semiconductors and halides, the electrons' coupling lay within 20% of the value that follows from measurements in five (listed by Devreese, arXiv:cond-mat/0004497) and was half of it in CuCl (whose measured phonon we took from memory), and holes, edges of d or f bands and compounds of Pb, Bi or Po weren't tested."}, "notes": ["Spin–orbit coupling is left out. Where an edge is made of the levels of Pt or Se, other than s levels, it can change that carrier's mass severalfold, and the other values change with the mass.", "Masses are in electron masses, at the polar phonons' energy from each band edge, and α is the Fröhlich coupling. The model leaves out short-range forces, which can trap a carrier whatever its α.", "Here k is in the reciprocal vectors of the cell that is given.", "The remaining notes are on the crystal's structure and ground state.", "With spin–orbit coupling a gap in r²SCAN+rVV10 is usually too narrow, so it needn't be nearer the real one than the gap without."], "caution": "Some of these results are doubtful; see the notes after them.", "values": {"electron_frohlich_coupling": 0.419, "electron_polaron_binding_meV": 6.2, "electron_polaron_mass_m_e": 0.36, "hole_frohlich_coupling": 0.712, "hole_polaron_binding_meV": 10, "hole_polaron_mass_m_e": 1.2, "mean_longitudinal_polar_phonon_meV": 15}, "structure": {"cell": {"a": 7.38, "c": 18.988}, "sites": [["K", "6c", 0, 0, 0.2008], ["Pt", "3a", 0, 0, 0], ["Pt", "9e", 0.5, 0, 0], ["Se", "18h", 0.1626, 0.8374, 0.6003]], "relaxed_in": "r²SCAN+rVV10", "starting_structure": "a calculated one from the Materials Project"}, "ground_state": {"method": "r²SCAN+rVV10", "program": "dft", "energy_above_hull_meV_per_atom": 0, "magnetic_order": "none"}, "notes_on_the_results": {"notes": ["ε∞ is 9.10 and ε₀ is 11.1, and 1/ε∞ − 1/ε₀, as a mean over directions, is 0.0220. The longitudinal polar modes that screen most lie between 7 and 29 meV. One mean stands for them only roughly.", "Electrons, at the zone-boundary point k = (0, 0.5, 1): the conductivity mass is 0.34, and α uses ⟨√m⟩² = 0.36. Summed over the polar modes, α is 0.42, and with a mean phonon of 15 meV the length √(ħ/2mω) is 26.9 Å. The polaron is bound by 6.2 meV, and its mass is 0.36.", "Holes, at the zone-boundary point k = (0, 0.5, 1): the conductivity mass is 0.97, and α uses ⟨√m⟩² = 1.2. Summed over the polar modes, α is 0.71, and with a mean phonon of 14 meV the length √(ħ/2mω) is 15.0 Å. The polaron is bound by 10.3 meV, and its mass is 1.2. With the band's anisotropy, the coupling is taken to add to the polaron's mass as α = 0.98 would in a round band. By direction and band, the masses run from about 0.48 to 4.9 or more, so one mass stands for them only roughly.", "With so narrow a calculated gap, ε∞ and a light band's mass can be far off, and the polarons' values with them.", "The remaining notes are on the crystal's structure and ground state.", "At its size, the gap in r²SCAN+rVV10 is typically 20 to 40% too narrow, by our tests, and can be under half the real one."]}, "run_times": {"this_property": ["r²SCAN+rVV10 finite-difference Γ-point phonons with their ground state (12 atoms, 108 k-points): 1.7 min on 16 vCPUs (Intel Xeon).", "r²SCAN DFPT permittivity and Born charges with their ground state (12 atoms, 108 k-points, further k-points of its own for the field's response): 56 s on 16 vCPUs (AMD EPYC).", "r²SCAN+rVV10 single point with band energies (12 atoms, 3×3×3 k-mesh, bands at 98 k-points): 10 s on 16 vCPUs (Intel Xeon).", "Together these used 45 vCPU-minutes."]}}